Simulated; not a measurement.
{"reaction": "Sn(nBu)Cl3 → SnHCl3 + C4H8", "what": "β-Hydride elimination from nBu in butyltrichlorotin, in the gas", "ligands": {"nBu": "butyl"}, "about": "Each species is calculated as one uncharged molecule in vacuum, in its lowest form found, whatever its form in a real solid, liquid or vapour. Molecules are chosen to fill series, and some have never been made.", "series": ["β-Hydride elimination from nBu in M(nBu)Cl3, in the gas", "β-Hydride elimination from X in SnCl3X, in the gas"], "method": {"program": "The DFT code, in Gaussian basis sets, with all electrons and scalar relativity (X2C).", "structures": "Shapes, conformers and spins were searched with the learned potential OrbMol-v2. The lowest few of each spin were then relaxed in PBE0-D3(BJ), which also gave the harmonic vibrations. That used x2c-TZVPPall on C and H, and the energies' basis on other atoms.", "energies": "Single points on those structures, each with a search for lower electronic states, in x2c-TZVPPall (quadruple zeta from K on) with added diffuse functions, and with no counterpoise correction. Open shells are unrestricted, and so is a singlet where that lowers it. Each species has the spin that is lowest in ωB97M-V, which is the main method. ωB97M(2) is a double hybrid.", "CCSD(T)": "On restricted Hartree–Fock orbitals, in x2c-TZVPPall, plus MP2's change on going to x2c-QZVPPall with added diffuse functions. Hf to Hg instead have cc-pwCVTZ-PP and cc-pwCVQZ-PP, with core potentials. The valence is correlated, with any shells just under it, and the rest is frozen. It isn't extrapolated to a complete basis.", "thermal_terms": "An ideal gas at 1 bar, of rigid rotors with PBE0-D3(BJ)'s unscaled harmonic vibrations. The entropy of modes under about 100 cm⁻¹ is damped by Grimme's formula. Only one conformer counts, so entropies and free energies of floppy molecules are rough. All the methods share these terms, and the spin–orbit shift.", "charges_and_bond_orders": "Intrinsic charges and spin populations come from the DFT code's own form of intrinsic atomic orbitals, and bond orders are Wiberg–Mayer indices in similar orbitals.", "spin_orbit_coupling": "Its shift is that of self-consistent two-component PBE0, in a triple-zeta basis with spin–orbit core potentials on heavy atoms. A light degenerate radical has its first-order lowering instead, and a free F, Cl or Br atom has its hydride's shift plus that lowering (an atom's from the DFT code's built-in PBE atom)."}, "check_against_measurements": "This kind of step is unchecked, as the check had no such case. On 16 measured enthalpies of reductive elimination (of H2, CH4, SiH4 or a halogen, mostly from groups 13 and 14), ωB97M-V is off by a mean of 11 kJ/mol (3.7%), and passes the marks that were set beforehand.", "check_of_the_search": "Of 139 random reactions that were searched again, with 2.5 times the effort and other random starts, 0 of 263 species and 2 of 32 saddles came out over 4 kJ/mol lower. The largest fall in a barrier was 41 kJ/mol (13%). The reaction enthalpies moved by a mean of 0.1 kJ/mol (0.04%). That leaves out 1 whose repeat hadn't ended.", "products_less_reactants": {"enthalpy_at_298_K_kJ_per_mol": {"ωB97M-V": 127.9, "PBE0-D3(BJ)": 139.5, "r²SCAN-D4": 131.1, "ωB97M(2)": 131.3, "CCSD(T)": 129.5}, "agreement": "The 5 values agree on its sign. They span 12 kJ/mol, or 9% of ωB97M-V's.", "its_parts_kJ_per_mol": {"ωB97M-V electronic energy": 145.7, "spin–orbit shift": 0.0, "PBE0-D3(BJ) zero-point energy": -17.8, "heating to 298 K": -0.1}, "PBE0-D3(BJ)_entropy_at_298_K_J_per_mol_K": 163, "ωB97M-V_Gibbs_energy_at_1_bar_kJ_per_mol": {"298 K": 79, "500 K": 43, "700 K": 7}, "D3(BJ)_dispersion's_part_of_PBE0's_value_kJ_per_mol": 15.9}, "barrier": {"path": "One step, in the reactant's spin, in which a hydrogen moves from the ligand's β carbon to the centre, through a four-membered ring. No other mechanism was searched, and one may be faster.", "search": "It's the lowest found in 24 tries with the learned potential OrbMol-v2, refined in PBE0-D3(BJ). It was followed downhill to both sides in PBE0-D3(BJ) too.", "check_against_measurements": "This reaction counts as unchecked, as the check had too few cases like it. A check on 9 measured activation energies (of β-hydride elimination from alkyls of B, Al and Ga, and of the decay of SiH4, Si2H6 and GeH4) missed its marks, as only 5 gave a saddle in PBE0. With ωB97M-V added for such saddles, 9 of the same cases give one, and ωB97M-V is off by a mean of 10 kJ/mol (6.3%), and most on Si2H6, whose saddle lies under its products. Its changes between like molecules are 83% off, and too few are clear for a verdict.", "from_the_separate_reactants_to_the_saddle_without_tunnelling": {"enthalpy_at_298_K_kJ_per_mol": {"ωB97M-V": 282.7, "PBE0-D3(BJ)": 277.2, "r²SCAN-D4": 264.6, "ωB97M(2)": 287.7, "CCSD(T)": 289.2}, "agreement": "The 5 values agree on its sign. They span 25 kJ/mol, or 9% of ωB97M-V's.", "its_parts_kJ_per_mol": {"ωB97M-V electronic energy": 300.0, "spin–orbit shift": 0.1, "PBE0-D3(BJ) zero-point energy": -16.0, "heating to 298 K": -1.3}, "PBE0-D3(BJ)_entropy_at_298_K_J_per_mol_K": -11, "ωB97M-V_Gibbs_energy_at_1_bar_kJ_per_mol": {"298 K": 286, "500 K": 287, "700 K": 287}, "D3(BJ)_dispersion's_part_of_PBE0's_value_kJ_per_mol": -3.1}, "saddle_in_PBE0-D3(BJ)": {"imaginary_wavenumber_cm⁻¹": 866, "breaking": [{"bond": "C–H", "length_Å": 1.811, "order": 0.24}, {"bond": "Sn–C", "length_Å": 2.23, "order": 0.57}], "forming": [{"bond": "Sn–H", "length_Å": 1.823, "order": 0.56}], "moving_hydrogen's_intrinsic_charge_e": -0.13, "centre's_intrinsic_charge_e": 1.19, "atoms_Å": "Sn 0.000 0.000 0.000; C 1.218 -3.014 2.684; C 1.493 -2.914 1.198; C 0.362 -2.454 0.362; C 0.545 -1.939 -0.956; H 1.088 -2.020 3.114; H 0.314 -3.593 2.886; H 2.050 -3.497 3.196; H 1.720 -3.911 0.786; H 2.372 -2.300 0.990; H -0.068 -1.083 1.465; H -0.629 -2.821 0.618; H -0.228 -2.156 -1.685; H 1.563 -1.878 -1.323; Cl -0.165 2.000 -1.194; Cl 2.207 0.513 0.748; Cl -2.347 -0.398 -0.124"}}, "rates": {"method": "Transition-state theory for this one path, with no tunnelling or recrossing. It's capped where the step or its reverse would outrun the collisions of hard spheres 5 Å across. It's the forward rate alone, in the high-pressure limit, so a small molecule at a reactor's pressure can be far slower, and a surface far faster. The rates aren't checked against measurements, and an error of 10 kJ/mol changes one 8-fold at 300 °C. The methods share their entropies, whose error can be tenfold too, and isn't in the spread.", "200 °C": {"log10_of_the_rate_per_s": {"ωB97M-V": -18.7, "PBE0-D3(BJ)": -18.1, "r²SCAN-D4": -16.7, "ωB97M(2)": -19.2, "CCSD(T)": -19.4}, "spread_across_methods_in_powers_of_ten": 2.7, "in_ωB97M-V": {"set_by": "the saddle", "ΔH_kJ_per_mol": 283, "log10_of_the_prefactor_of_exp(−ΔH/RT)_per_s": 12.5}}, "300 °C": {"log10_of_the_rate_per_s": {"ωB97M-V": -13.1, "PBE0-D3(BJ)": -12.6, "r²SCAN-D4": -11.4, "ωB97M(2)": -13.5, "CCSD(T)": -13.7}, "spread_across_methods_in_powers_of_ten": 2.2, "in_ωB97M-V": {"set_by": "the saddle", "ΔH_kJ_per_mol": 283, "log10_of_the_prefactor_of_exp(−ΔH/RT)_per_s": 12.7}}, "400 °C": {"log10_of_the_rate_per_s": {"ωB97M-V": -9.1, "PBE0-D3(BJ)": -8.7, "r²SCAN-D4": -7.7, "ωB97M(2)": -9.5, "CCSD(T)": -9.6}, "spread_across_methods_in_powers_of_ten": 1.9, "in_ωB97M-V": {"set_by": "the saddle", "ΔH_kJ_per_mol": 283, "log10_of_the_prefactor_of_exp(−ΔH/RT)_per_s": 12.8}}}, "species": [{"species": "Sn(nBu)Cl3", "name": "butyltrichlorotin", "formula": "C4H9Cl3Sn", "spin": "singlet", "starts_relaxed": {"by the learned potential": 32, "by DFT, until clearly higher": 3}, "in_PBE0-D3(BJ)": {"bonds_to_the_centre": [{"ligand": "nBu", "count": 1, "distances_Å": {"Sn–C": 2.136}, "bond_order": 0.84, "relaxed_force_constant_N_per_m": 204, "ligand's_intrinsic_charge_e": -0.14}, {"ligand": "Cl", "count": 3, "distances_Å": {"Sn–Cl": 2.316}, "bond_order": 0.83, "relaxed_force_constant_N_per_m": 226, "ligand's_intrinsic_charge_e": -0.36}], "angles_degrees": {"C–Sn–Cl": [111, 113, 114], "Cl–Sn–Cl": [106]}, "centre's_charge_e": {"intrinsic": 1.25, "Bader": 1.89}, "dipole_moment_D": 4.07, "highest_filled_level_eV": -8.62, "orbital_gap_eV": 6.69, "zero_point_energy_kJ_per_mol": 330.7, "entropy_at_298_K_J_per_mol_K": 474, "strongest_harmonic_infrared_bands_[cm⁻¹,km/mol]": [[363, 26], [379, 141], [3034, 33], [3048, 34], [3119, 33]], "atoms_Å": "Sn 0.000 0.000 0.000; C 0.566 -3.625 3.097; C 0.778 -2.752 1.874; C -0.326 -2.912 0.842; C -0.109 -2.092 -0.418; H -0.379 -3.384 3.589; H 0.540 -4.682 2.825; H 1.365 -3.487 3.826; H 1.744 -2.978 1.412; H 0.834 -1.703 2.192; H -1.287 -2.654 1.295; H -0.399 -3.967 0.553; H -0.919 -2.200 -1.141; H 0.831 -2.338 -0.916; Cl -0.717 1.300 -1.777; Cl 2.129 0.755 0.515; Cl -1.346 0.559 1.805"}}, {"species": "SnHCl3", "name": "trichlorohydridotin", "formula": "HCl3Sn", "spin": "singlet", "starts_relaxed": {"by the learned potential": 16, "by DFT, until clearly higher": 3}, "in_PBE0-D3(BJ)": {"bonds_to_the_centre": [{"ligand": "H", "count": 1, "distances_Å": {"Sn–H": 1.694}, "bond_order": 0.86, "relaxed_force_constant_N_per_m": 234, "ligand's_intrinsic_charge_e": -0.12}, {"ligand": "Cl", "count": 3, "distances_Å": {"Sn–Cl": 2.302}, "bond_order": 0.85, "relaxed_force_constant_N_per_m": 241, "ligand's_intrinsic_charge_e": -0.35}], "angles_degrees": {"Cl–Sn–Cl": [107], "Cl–Sn–H": [112]}, "centre's_charge_e": {"intrinsic": 1.18, "Bader": 1.91}, "dipole_moment_D": 2.01, "highest_filled_level_eV": -9.43, "orbital_gap_eV": 7.14, "zero_point_energy_kJ_per_mol": 27.5, "entropy_at_298_K_J_per_mol_K": 344, "strongest_harmonic_infrared_bands_[cm⁻¹,km/mol]": [[130, 10], [379, 12], [391, 166], [550, 106], [1995, 54]], "atoms_Å": "Sn 0.000 0.000 0.000; H 0.403 -1.642 0.093; Cl 0.072 0.768 -2.169; Cl 1.448 1.296 1.235; Cl -2.123 0.397 0.797"}}, {"species": "C4H8", "name": "1-butene", "formula": "C4H8", "smiles": "C=CCC", "spin": "singlet"}], "run_times": ["search over shapes, conformers and spins, with the learned potential OrbMol-v2, 3 runs (5 to 17 atoms): 15 to 111 s each on 4 vCPUs (AMD EPYC).", "PBE0-D3(BJ) relaxations and vibrations, in the DFT code (17 atoms): 387 s on 8 vCPUs (AMD EPYC).", "single points in four functionals, with PBE0's charges and bond orders, in the DFT code, 2 runs (17 atoms): 157 to 165 s each on 8 vCPUs (AMD EPYC).", "PBE0-D3(BJ) relaxations and vibrations, in the DFT code, 2 runs (5 to 12 atoms): 38 to 169 s each on 4 vCPUs (AMD EPYC).", "single points in four functionals, with PBE0's charges and bond orders, in the DFT code, 2 runs (5 to 12 atoms): 33 to 54 s each on 4 vCPUs (AMD EPYC).", "PBE0 single points without and with spin–orbit coupling, in the DFT code, 2 runs (17 atoms): 18 to 26 s each on 8 vCPUs (AMD EPYC).", "CCSD(T) in a triple-zeta basis, and MP2 in a quadruple-zeta one, in the DFT code, 2 runs (17 atoms): 200 to 217 s each on 32 vCPUs (AMD EPYC).", "PBE0 single points without and with spin–orbit coupling, in the DFT code, 2 runs (5 to 12 atoms): 5 to 8 s each on 4 vCPUs (AMD EPYC).", "CCSD(T) in a triple-zeta basis, and MP2 in a quadruple-zeta one, in the DFT code, 2 runs (5 to 12 atoms): 21 to 26 s each on 8 vCPUs (AMD EPYC).", "search for the saddle point, with the learned potential OrbMol-v2 (17 atoms): 305 s on 4 vCPUs (AMD EPYC).", "PBE0-D3(BJ) saddle search and vibrations, in the DFT code (17 atoms): 737 s on 8 vCPUs (AMD EPYC)."]}